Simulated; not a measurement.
{"formula": "NaPb2BiCl8", "space_group": "P2/m", "property": "spin–orbit splittings at the band edges", "method": {"name": "r²SCAN with spin–orbit coupling", "program": "dft", "known_error": "In our tests on 11 semiconductors with no atom heavier than tellurium, r²SCAN's split-off energies were typically 5% under the measured ones (in Carrier and Wei, arXiv:cond-mat/0403409), while its gaps are usually too narrow, and its spin splittings have had only one test against measurement (Sakano et al., arXiv:1205.3005)."}, "notes": ["The bands, and so the gap, were made self-consistent with spin–orbit coupling, with no atom moved.", "The crystal has an inversion, which with time reversal keeps every level twofold, so no band's spins are split.", "Coordinates of k are in the reciprocal axes of the conventional cell.", "The remaining notes are on the crystal's structure and ground state.", "Without spin–orbit coupling, the gap in r²SCAN+rVV10 of a compound of Pb, Bi or Po can be far wider than the real one, as it is in PbTe and Bi₂Te₃.", "With spin–orbit coupling a gap in r²SCAN+rVV10 is usually too narrow, so it needn't be nearer the real one than the gap without."], "structure": {"cell": {"a": 6.4, "b": 8.48, "c": 6.601, "beta": 90.06}, "sites": [["Na", "1a", 0, 0, 0], ["Pb", "2l", 0.5, 0.2414, 0.5], ["Bi", "1b", 0, 0.5, 0], ["Cl", "2m", 0.2517, 0, 0.6566], ["Cl", "2n", 0.231, 0.5, 0.6554], ["Cl", "4o", 0.2397, 0.2586, 0.1411]], "relaxed_in": "r²SCAN+rVV10", "starting_structure": "a calculated one from the Alexandria database"}, "values": {"r²SCAN_gap_without_the_coupling_eV": 3.39, "r²SCAN_gap_with_the_coupling_eV": 2.37, "valence_top_at": "zone-boundary point k = (0, 0.5, 0)", "conduction_bottom_at": "zone-boundary point k = (0.5, 0, 0)", "valence_spin_splitting_meV": 0, "valence_spin_splitting_coefficient_α_eV_Å": 0, "conduction_spin_splitting_meV": 0, "conduction_spin_splitting_coefficient_α_eV_Å": 0}, "ground_state": {"method": "r²SCAN+rVV10", "program": "dft", "energy_above_hull_meV_per_atom": 46, "magnetic_order": "none"}, "notes_on_the_results": {"notes": ["Without the coupling, the conduction edge at the zone-boundary point k = (0.5, 0, 0) has three levels within 587 meV. With it, the second pair of levels there lies 985 meV higher than the first, and the third 1.52 eV higher. The closest fit to one threefold level has a split-off energy of 1.18 eV. That doesn't count as a value, since levels so far apart may be unrelated, and fit by chance.", "Without the coupling, the valence edge isn't a threefold level that lies clear of the other bands, so it gets no split-off energy."]}, "run_times": {"this_property": ["r²SCAN single point, 2 runs (12 atoms): 8 s (36 k-points) and 14 s (96 k-points) on 4 vCPUs (Intel Xeon).", "r²SCAN single point with band energies (12 atoms, 36 k-points, bands at 89 k-points): 13 s on 16 vCPUs (Intel Xeon).", "r²SCAN single point with band energies, 2 runs (12 atoms, 36 k-points): 8 s (bands at 10 k-points) and 14 s (bands at 36 k-points) on 4 vCPUs (Intel Xeon).", "r²SCAN+SOC single point with band energies (12 atoms, 36 k-points, with a search for the band edges over many further k-points): 28 s on 16 vCPUs (Intel Xeon).", "Together these used 14 vCPU-minutes."]}}